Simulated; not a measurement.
{"formula": "FeRh2Ir5", "space_group": "I4/mmm", "property": "plasma frequency and Fermi velocity", "method": {"name": "r²SCAN", "program": "The DFT code and BoltzTraP2 26.3.1", "known_error": "In our tests on 28 metals, its plasma frequencies missed the measured ones by 13% in the median and were mostly too high, most of all in the magnets Fe and FeSn, at 1.7 and 2.6 times the measured."}, "notes": ["BoltzTraP2 interpolated the bands from 15806 irreducible k-points. The sums over the Fermi surface are at 300 K, without spin–orbit coupling. The plasma frequency is Drude's, unscreened. All electrons are taken to have one mean free path λ, which isn't calculated. Correlations that make electrons heavier are left out.", "These are the figures of the magnetic order that is given, and can change much with that order.", "The remaining notes are on the crystal's structure and ground state.", "r²SCAN puts the magnetic metals Cr, Fe and Co too low in energy beside many of their compounds, so one that has been made can seem unstable, most of all where that element is among its competing phases.", "r²SCAN can give a metal moments that are too large, or that the real one lacks, and can choose the wrong order."], "values": {"plasma_frequency_eV": 4.22, "rms_fermi_velocity_1e5_m_per_s": 3.32, "resistivity_times_mean_free_path_1e-16_ohm_m2": 10.2, "lowest_plasma_frequency_eV": 3.9, "highest_plasma_frequency_eV": 4.37, "resistivity_times_mean_free_path_along_best_axis_1e-16_ohm_m2": 9.88, "resistivity_times_mean_free_path_along_worst_axis_1e-16_ohm_m2": 11.1}, "structure": {"cell": {"a": 3.808, "c": 15.296}, "sites": [["Fe", "2a", 0, 0, 0], ["Rh", "4e", 0, 0, 0.2497], ["Ir", "2b", 0, 0, 0.5], ["Ir", "8g", 0, 0.5, 0.1244]], "relaxed_in": "r²SCAN", "starting_structure": "a calculated one from the Alexandria database"}, "ground_state": {"method": "r²SCAN", "program": "dft", "energy_above_hull_meV_per_atom": 22, "magnetic_order": "antiferromagnetic"}, "notes_on_the_results": {"notes": ["The plasma frequency is 4.37 eV in the ab plane and 3.90 along c, with a root mean square of 4.22. On their own k-mesh, these sums have 0.85 states per eV and atom at the Fermi level.", "The resistivity times λ is 9.88 × 10⁻¹⁶ Ω m² in the ab plane and 11.1 along c, with a harmonic mean of 10.2."]}, "run_times": {"this_property": ["r²SCAN single point with band energies, 76 runs (16 atoms, 450 k-points, spin-polarised): from 48 s (bands at 346 k-points) to 2.5 min (bands at 359 k-points) on 16 vCPUs, summing to 1.8 h.", "BoltzTraP2, band interpolation and Boltzmann transport, 4 runs (16 atoms): from 6 s (28 bands, 112 irreducible k-points) to 27 s (30 bands, 1,897 irreducible k-points) on 4 vCPUs (Intel Xeon), summing to 54 s.", "BoltzTraP2, band interpolation and Boltzmann transport, 2 runs (16 atoms, 30 bands): 95 s (5,538 irreducible k-points) and 16 min (15,806 irreducible k-points) on 32 vCPUs (Intel Xeon).", "Together these used 38 vCPU-hours."]}}